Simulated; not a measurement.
{"formula": "C8H24Ge2InP", "space_group": "P-1", "property": "band gap", "method": {"name": "HSE06, without phonons or spin–orbit coupling, but for the values that name the coupling", "program": "dft", "known_error": "In our tests on crystals of molecules or rare-gas atoms, HSE06's gap was 2 to 4.6 eV narrower than our G₀W₀'s and 3.8 narrower than one measured band gap, though 0.3 above one edge of absorption."}, "notes": ["Coordinates of k are in the reciprocal axes of the conventional cell."], "caution": "The crystal's structure or ground state is in some doubt; see the notes after the results.", "values": {"band_gap_eV": 4.85, "gap_type": "indirect, but nearly direct", "valence_top_at": "zone-boundary point k = (0, 0, 0.5)", "conduction_bottom_at": "Γ", "least_direct_gap_eV": 4.87, "least_direct_gap_at": "Γ", "band_gap_with_spin_orbit_eV": 4.84}, "structure": {"cell": {"a": 9.174, "b": 9.275, "c": 9.533, "alpha": 77.72, "beta": 83.12, "gamma": 66}, "sites": [["In", "2i", 0.0472, 0.1594, 0.0676], ["Ge", "2i", 0.19, 0.1186, 0.6503], ["Ge", "2i", 0.2471, 0.6883, 0.2541], ["C", "2i", 0.118, 0.157, 0.4555], ["C", "2i", 0.1322, 0.6187, 0.8746], ["C", "2i", 0.2538, 0.2901, 0.6697], ["C", "2i", 0.2209, 0.4847, 0.2965], ["C", "2i", 0.2977, 0.1179, 0.0771], ["C", "2i", 0.315, 0.7254, 0.425], ["C", "2i", 0.3728, 0.9142, 0.6909], ["C", "2i", 0.4087, 0.6842, 0.1006], ["P", "2i", 0.0079, 0.8918, 0.1781], ["H", "2i", 0.0211, 0.2749, 0.4314], ["H", "2i", 0.0771, 0.066, 0.4414], ["H", "2i", 0.1541, 0.4066, 0.6514], ["H", "2i", 0.2005, 0.6405, 0.7764], ["H", "2i", 0.0705, 0.5457, 0.8566], ["H", "2i", 0.1429, 0.4801, 0.3915], ["H", "2i", 0.2168, 0.155, 0.3785], ["H", "2i", 0.1691, 0.4692, 0.2065], ["H", "2i", 0.225, 0.735, 0.5121], ["H", "2i", 0.2155, 0.5501, 0.9602], ["H", "2i", 0.2959, 0.27, 0.7772], ["H", "2i", 0.3076, 0.2315, 0.076], ["H", "2i", 0.3491, 0.0353, 0.1752], ["H", "2i", 0.3499, 0.2928, 0.5911], ["H", "2i", 0.336, 0.8359, 0.4002], ["H", "2i", 0.3404, 0.8139, 0.689], ["H", "2i", 0.3368, 0.3853, 0.3166], ["H", "2i", 0.3673, 0.067, -0.0144], ["H", "2i", 0.373, 0.6705, 0.0008], ["H", "2i", 0.4176, 0.8995, 0.7961], ["H", "2i", 0.4297, 0.7943, 0.0818], ["H", "2i", 0.4262, 0.6259, 0.4607], ["H", "2i", 0.4684, 0.9121, 0.6099], ["H", "2i", 0.4799, 0.4169, 0.8669]], "relaxed_in": "r²SCAN+rVV10", "starting_structure": "a calculated one from the Materials Project"}, "ground_state": {"method": "r²SCAN+rVV10", "program": "dft", "energy_above_hull_meV_per_atom": 91, "band_gap_eV": 4.09, "magnetic_order": "none"}, "notes_on_the_results": {"notes": ["The gap with spin–orbit coupling is HSE06's, less the 0.01 eV that the coupling takes from the gap in r²SCAN on this structure.", "The remaining notes are on the crystal's structure and ground state.", "The crystal's relaxation moved far from the starting structure."]}, "run_times": {"this_property": ["HSE06 single point with band energies (72 atoms, 8 k-points, bands at 4 k-points): 60 s on 32 vCPUs (Intel Xeon).", "r²SCAN single point, 2 runs (72 atoms): 15 s (60 k-points) and 20 s (18 k-points) on 16 vCPUs.", "r²SCAN single point with band energies, 2 runs (72 atoms, 18 k-points): 9 s (bands at 14 k-points) and 30 s (bands at 69 k-points) on 16 vCPUs (AMD EPYC).", "r²SCAN+SOC single point with band energies (72 atoms, 18 k-points, with a search for the band edges over many further k-points): 28 s on 16 vCPUs (AMD EPYC).", "Together these used 59 vCPU-minutes.", "Of these, the runs added for a study of the band edges with spin–orbit coupling (methods run: r²SCAN, r²SCAN+SOC) used 27 vCPU-minutes.", "A calculation may also rest on runs that weren't added for it."]}}